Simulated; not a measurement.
{"formula": "C11H7Cl2NS", "space_group": "P2_1", "property": "electric field gradients and quadrupole couplings", "method": {"name": "r²SCAN+rVV10", "program": "dft", "known_error": "In our tests on 74 crystals, 83 quadrupole couplings of various elements lay typically 10% from the measured ones, and within 25% four times in five, though small ones can be far off."}, "notes": ["The gradients are for atoms at rest. Vzz is the tensor's principal value of largest size. A coupling is the size of eQVzz/h, for the isotope's tabulated quadrupole moment Q (Stone, IAEA, INDC(NDS)-0833, 2021). A site's number counts its element's sites in the structure's order.", "Our tests had no ²H, and no ¹⁴N in a molecule. Where water or a CH₃, NH₃ or NH₄ group turns, a measured coupling is an average, and can be far smaller.", "The remaining notes are on the crystal's structure and ground state.", "In a crystal of molecules, the gap in r²SCAN+rVV10 was typically 35 to 45% narrower than by G₀W₀ in our tests."], "caution": "Some of these results are doubtful; see the notes after them.", "values": {"sites": {"C1": {"Vzz_1e21_V_per_m2": -2.38, "asymmetry": 0.75}, "C2": {"Vzz_1e21_V_per_m2": -2.41, "asymmetry": 0.79}, "C3": {"Vzz_1e21_V_per_m2": -2.57, "asymmetry": 0.23}, "C4": {"Vzz_1e21_V_per_m2": 2.19, "asymmetry": 0.44}, "C5": {"Vzz_1e21_V_per_m2": 2.85, "asymmetry": 0.57}, "C6": {"Vzz_1e21_V_per_m2": 3.11, "asymmetry": 0.17}, "C7": {"Vzz_1e21_V_per_m2": 2.74, "asymmetry": 0.77}, "C8": {"Vzz_1e21_V_per_m2": 2.92, "asymmetry": 0.2}, "C9": {"Vzz_1e21_V_per_m2": 3.05, "asymmetry": 0.08}, "C10": {"Vzz_1e21_V_per_m2": 3.05, "asymmetry": 0.08}, "C11": {"Vzz_1e21_V_per_m2": 3.15, "asymmetry": 0.11}, "H1": {"Vzz_1e21_V_per_m2": 2.86, "asymmetry": 0.06, "isotope": "2H", "quadrupole_coupling_size_MHz": 0.198, "highest_NQR_line_MHz": 0.151}, "H2": {"Vzz_1e21_V_per_m2": 2.88, "asymmetry": 0.07, "isotope": "2H", "quadrupole_coupling_size_MHz": 0.199, "highest_NQR_line_MHz": 0.153}, "H3": {"Vzz_1e21_V_per_m2": 2.87, "asymmetry": 0.06, "isotope": "2H", "quadrupole_coupling_size_MHz": 0.198, "highest_NQR_line_MHz": 0.152}, "H4": {"Vzz_1e21_V_per_m2": 2.79, "asymmetry": 0.07, "isotope": "2H", "quadrupole_coupling_size_MHz": 0.193, "highest_NQR_line_MHz": 0.148}, "H5": {"Vzz_1e21_V_per_m2": 2.9, "asymmetry": 0.05, "isotope": "2H", "quadrupole_coupling_size_MHz": 0.201, "highest_NQR_line_MHz": 0.153}, "H6": {"Vzz_1e21_V_per_m2": 2.9, "asymmetry": 0.05, "isotope": "2H", "quadrupole_coupling_size_MHz": 0.2, "highest_NQR_line_MHz": 0.153}, "H7": {"Vzz_1e21_V_per_m2": 2.85, "asymmetry": 0.06, "isotope": "2H", "quadrupole_coupling_size_MHz": 0.197, "highest_NQR_line_MHz": 0.151}, "N": {"Vzz_1e21_V_per_m2": -8.99, "asymmetry": 0.07, "isotope": "14N", "quadrupole_coupling_size_MHz": 4.44, "highest_NQR_line_MHz": 3.41}, "S": {"Vzz_1e21_V_per_m2": -22.6, "asymmetry": 0.83, "isotope": "33S", "quadrupole_coupling_size_MHz": 37.9, "highest_NQR_line_MHz": 21.0}, "Cl1": {"Vzz_1e21_V_per_m2": 34.4, "asymmetry": 0.19, "Vzz_axis": "towards a neighbouring C", "isotope": "35Cl", "quadrupole_coupling_size_MHz": 68.0, "highest_NQR_line_MHz": 34.2}, "Cl2": {"Vzz_1e21_V_per_m2": 36.1, "asymmetry": 0.13, "Vzz_axis": "towards a neighbouring C", "isotope": "35Cl", "quadrupole_coupling_size_MHz": 71.2, "highest_NQR_line_MHz": 35.7}}}, "structure": {"cell": {"a": 7.347, "b": 7.949, "c": 8.757, "beta": 94.29}, "sites": [["C", "2a", 0.0192, 0, 0.2876], ["C", "2a", 0.1214, 0.1171, 0.0562], ["C", "2a", 0.1417, 0.379, 0.4586], ["C", "2a", 0.1482, 0.5776, 0.7529], ["C", "2a", 0.1574, 0.0194, 0.1869], ["C", "2a", 0.1578, 0.468, 0.3231], ["C", "2a", 0.1689, 0.6678, 0.8881], ["C", "2a", 0.2853, 0.2792, 0.5203], ["C", "2a", 0.3207, 0.4603, 0.252], ["C", "2a", 0.4479, 0.2742, 0.4495], ["C", "2a", 0.4662, 0.366, 0.3163], ["H", "2a", 0.0455, 0.5438, 0.2743], ["H", "2a", 0.261, 0.5655, 0.6811], ["H", "2a", 0.2689, 0.2067, 0.623], ["H", "2a", 0.2989, 0.726, 0.9239], ["H", "2a", 0.3334, 0.5295, 0.1468], ["H", "2a", 0.4057, 0.8646, 0.7372], ["H", "2a", 0.4401, 0.6984, 0.5009], ["N", "2a", 0.0362, 0.6893, 0.9828], ["S", "2a", 0.0688, 0.8823, 0.4547], ["Cl", "2a", 0.2931, 0.1479, 0.9325], ["Cl", "2a", 0.3638, 0.9209, 0.2241]], "relaxed_in": "r²SCAN+rVV10", "starting_structure": "a measured one from the Crystallography Open Database"}, "ground_state": {"method": "r²SCAN+rVV10", "program": "dft", "energy_above_hull_meV_per_atom": 286, "magnetic_order": "none"}, "notes_on_the_results": {"notes": ["By Löwdin's projections, Cl1's p orbital along the axis of Vzz holds 1.28 electrons, and the two across it 1.93 each on average; Cl2's p orbital along the axis of Vzz holds 1.26 electrons, and the two across it 1.92 each on average. These counts move charge from anions to cations, so they compare only between sites with like neighbours, and to about 0.03 electron. In our tests such counts followed large changes of a gradient, but not always those of about 10%.", "Where the asymmetry is near 1, Vzz's sign and axis say little.", "The remaining notes are on the crystal's structure and ground state.", "Its volume ends 7% smaller than in the measured structure from which it began. The calculation leaves out thermal and zero-point expansion."]}, "run_times": {"this_property": ["r²SCAN+rVV10 single point with electric field gradients (44 atoms, 80 k-points): 17 s on 16 vCPUs (AMD EPYC).", "r²SCAN+rVV10 single point (44 atoms, 80 k-points): 29 s on 16 vCPUs (AMD EPYC).", "Together these used 12 vCPU-minutes."]}}